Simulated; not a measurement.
{"subject": "Diffusion of Bi along the coincidence interface of Cu(111) with O-terminated α-quartz SiO2(0001)", "series": ["Solutes and the host's own atoms diffusing along the coincidence interface of Cu(111) with O-terminated α-quartz SiO2(0001), in which the moving element changes", "Diffusion of Bi along interfaces of Cu (fcc), in which the liner or cap changes"], "method": "Plane-wave PAW r²SCAN, at a cutoff of 540 eV, with no spin–orbit coupling, zero-point energy, tunnelling or entropy. The periodic cell has 138 sites and one defect, 8.8 Å from its images. Its size is fixed, as are the atoms at its second interface, 14.3 Å away through the Cu and 10.8 Å on the other side. The perfect crystal's cell has 108 sites, and meshes that are about as dense. A learned potential proposed the defect's forms and the hops between them, some of several atoms at once, from 4.5 Å into the Cu, where heights are negative, to 1.0 Å beyond the interface. The guest wasn't tried on the sites of the SiO2 or inside that, where it may lie lower. An optimiser of ours then relaxed on r²SCAN's forces the forms that might be lowest, and the forms and saddles of the lowest routes, aiming at 0.03 eV/Å, on 6 k-points and with a Gaussian smearing of 0.25 eV. Those runs had no spin. It passed by those of the host's hops that the potential, corrected by the case's DFT results, put about 0.3 eV or more under their route's top. For some lesser hop it found only a path that stays under the route's top, and no saddle. Hops in which atoms pass from site to site in a ring round the cell were left out. Each relaxed hop was traced from end to end, in steps that move no atom by more than about 1 Å, so a short one may have no points but its ends and its top. No frequencies were calculated. Each energy is a single point on 36 k-points, with a search for lower electronic states, extrapolated from a smearing of 0.15 eV. There the program solves a few k-points and interpolates to the rest, and the search's trials take a coarser mesh. The other methods are such single points on r²SCAN's deciding structures, on 36 k-points, scaled to their own volume of Cu: PBEsol (510 eV, lengths × 0.9964) and RPBE (510 eV, lengths × 1.0269). Lengths, charges and moments are r²SCAN's. A route is a chain of hops that carries Bi on without end, at least partly along the named direction, and its migration barrier is its highest point over that defect's lowest form. A guest and its vacancy or extra atom travel together, within about half the cell's width, so routes on which they part are left out. Each activation energy counts from the lowest state in its own cell, so where the interface binds the mover it can have a higher one than the crystal and still carry more. An activation energy adds the cost of forming that defect from the lowest state of Bi in the same cell, with the host's atoms taken from or given to the perfect crystal.", "known_errors": "In random cases without a gap, a second search, twice as hard and on another potential, changed the easiest direction's value by 0.03 eV on average (2% of the mean value), and by over 0.1 eV in 4 of 32, and the other direction's by 0.02 eV on average (1% of the mean value), and by over 0.1 eV in 3 of 32. In tests, mostly of metals' grain boundaries, a new search in a cell of about twice the area changed the easiest direction's value by 0.15 eV on average (8% of the mean value), and by over 0.1 eV in 7 of 12, and the other direction's by 0.13 eV on average (6% of the mean value), and by over 0.1 eV in 3 of 11. One ordered boundary or interface at 0 K isn't a real one, which is more disordered and has many routes.", "lab_check": "This sort missed its lab check, of activation energies along wires' interfaces. Differences between liners or caps were off by 0.39 eV, or 128% of their measured size. Real liners and caps are often amorphous, and ours are crystals.", "clean_interface": {"method": "r²SCAN", "surface_cells_of_wire_and_partner": [4, 1], "angle_between_their_shortest_lattice_vectors_deg": 0.0, "wire_strain_percent": 0, "partner_principal_strains_percent": [2.8, 2.8], "wire_thickness_A": 14.3, "partner_thickness_A": 10.9, "wire_atoms_in_a_full_layer": 12, "wire_atoms_added_at_the_interface": 3, "wires_outer_layers": [{"atoms": 3, "spacing_from_the_partners_first_layer_A": 0.12}, {"atoms": 12, "spacing_from_the_partners_first_layer_A": 2.1}], "pairs_across_the_interface": {"Cu-O": {"shortest_A": 1.81, "within_2.38_A": {"pairs_per_nm2": 18.1, "mean_A": 1.93}}, "Cu-Si": {"shortest_A": 2.73, "within_2.92_A": {"pairs_per_nm2": 9.0, "mean_A": 2.76}}}, "work_of_separation_J_m2": 4.25, "parted_face": "The faces keep the interface's own arrangement or number of atoms, so they aren't both perfect.", "work_of_adhesion_against_a_perfect_face_J_m2": 3.77, "work_of_parting_one_layer_within_the_wire_J_m2": 3.17, "bonds_that_the_partners_bare_face_formed_A": {"O-O": [1.61, 1.61, 1.61]}, "found_by": "learned potentials' searches over translations and the number of the wire's atoms, with the lowest forms relaxed in r²SCAN. The orientation and termination were chosen, and the interface was kept sharp."}, "doubts": ["Some of these results are doubtful; see the notes after them."], "in_the_perfect_crystal": [{"defect": "Bi on a site", "searched": {"PET-MAD": {"starts": 5, "forms": 1}, "r²SCAN": {"forms": 1}}, "forms": [{"form": "A", "Bi": {"neighbours_A": {"Cu": [2.66, 2.66, 2.66, 2.67, 2.67, 2.67, 2.67, 2.67, 2.67, 2.67, 2.67, 2.67]}, "next_atom_beyond_those_A": 3.59, "Voronoi_volume_A3": 13.4, "from_the_nearest_Cu_site_A": 0.0, "Bader_charge_e": 0.14}, "over_the_lowest_form_eV": {"r²SCAN": 0.0}}], "lowest_form_over_the_lowest_state_of_Bi_here_eV": {"r²SCAN": 0.0, "PBEsol": 0.0, "RPBE": 0.0}}, {"defect": "Bi in place of Cu, with one Cu vacancy", "searched": {"PET-MAD": {"starts": 20, "forms": 5, "paths": 9}, "r²SCAN": {"forms": 2, "paths": 2, "further_tops_looked_at": 1}}, "forms": [{"form": "A", "Bi": {"neighbours_A": {"Cu": [2.59, 2.59, 2.59, 2.59, 2.67, 2.67, 2.77, 2.77, 2.78, 2.78, 2.85]}, "next_atom_beyond_those_A": 3.34, "Voronoi_volume_A3": 15.1, "from_the_nearest_Cu_site_A": 0.32, "Bader_charge_e": 0.17}, "emptiest_Cu_site_before_it_was_emptied": {"neighbours_A": {"Cu": [2.53, 2.53, 2.53, 2.53, 2.53, 2.53, 2.53, 2.53, 2.53, 2.53, 2.53, 2.53]}, "next_atom_beyond_those_A": 3.58, "Voronoi_volume_A3": 11.4}, "nearest_atom_to_that_site_now_A": 2.21, "Bi_to_that_A": 2.21, "over_the_lowest_form_eV": {"r²SCAN": 0.0}}, {"form": "B", "Bi": {"neighbours_A": {"Cu": [2.65, 2.66, 2.66, 2.66, 2.66, 2.67, 2.67, 2.68, 2.68, 2.68, 2.68, 2.68]}, "next_atom_beyond_those_A": 3.57, "Voronoi_volume_A3": 13.4, "from_the_nearest_Cu_site_A": 0.03, "Bader_charge_e": 0.14}, "emptiest_Cu_site_before_it_was_emptied": {"neighbours_A": {"Cu": [2.53, 2.53, 2.53, 2.53, 2.53, 2.53, 2.53, 2.53, 2.53, 2.53, 2.53, 2.53]}, "next_atom_beyond_those_A": 3.58, "Voronoi_volume_A3": 11.4}, "nearest_atom_to_that_site_now_A": 2.39, "Bi_to_that_A": 4.35, "over_the_lowest_form_eV": {"r²SCAN": 0.59}}], "lowest_form_over_the_lowest_state_of_Bi_here_eV": {"r²SCAN": 0.55, "PBEsol": 0.65, "RPBE": 0.49}, "main_hops": [{"hop": 1, "between_forms": ["A", "A"], "atoms_that_move_A": [["Bi", 1.89]], "Bi_at_the_top": {"neighbours_A": {"Cu": [2.51, 2.51, 2.51, 2.51, 2.84, 2.84, 2.84, 2.85]}, "next_atom_beyond_those_A": 3.33, "Voronoi_volume_A3": 16.3, "Bader_charge_e": 0.26}, "top_over_its_two_ends_eV": {"r²SCAN": [0.31, 0.31]}, "top_over_the_lowest_form_eV": {"r²SCAN": 0.31}}, {"hop": 2, "between_forms": ["A", "B"], "atoms_that_move_A": [["Cu", 2.38]], "Cu_at_the_top": {"neighbours_A": {"Cu": [2.33, 2.34, 2.35, 2.37]}, "next_atom_beyond_those_A": 2.69, "Voronoi_volume_A3": 14.6, "Bader_charge_e": 0.06}, "top_over_its_two_ends_eV": {"r²SCAN": [0.91, 0.33]}, "top_over_the_lowest_form_eV": {"r²SCAN": 0.91}}], "lowest_route_in_any_direction": {"hops_in_a_repeat": 7, "repeat_A": 2.53, "highest_hop": 2, "migration_barrier_eV": {"r²SCAN": 0.91, "PBEsol": 0.92, "RPBE": 0.78}}}, {"defect": "Bi as an interstitial, or on a site beside an interstitial Cu atom", "not_calculated": "The learned potential put this defect's forms, and any routes that it found, over 1 eV above another's."}], "at_the_interface": [{"defect": "Bi on a site", "searched": {"PET-MAD": {"starts": 25, "forms": 9}, "r²SCAN": {"forms": 5}}, "forms": [{"form": "A", "Bi": {"height_A": -0.81, "neighbours_A": {"O": [2.43, 2.94, 2.99], "Cu": [2.62, 2.64, 2.66, 2.67, 2.68, 2.7, 2.91, 2.95, 3.01, 3.02]}, "next_atom_beyond_those_A": 3.28, "Voronoi_volume_A3": 15.4, "from_the_nearest_Cu_site_A": 0.38, "Bader_charge_e": 0.58}, "over_the_lowest_form_eV": {"r²SCAN": 0.0}}, {"form": "B", "Bi": {"height_A": -0.81, "neighbours_A": {"O": [2.4, 2.94, 3.04], "Cu": [2.63, 2.63, 2.65, 2.66, 2.68, 2.7, 2.91, 2.95, 3.0, 3.02], "Si": [3.26]}, "next_atom_beyond_those_A": 3.6, "Voronoi_volume_A3": 15.3, "from_the_nearest_Cu_site_A": 0.4, "Bader_charge_e": 0.56}, "over_the_lowest_form_eV": {"r²SCAN": 0.07}}], "lowest_form_over_the_lowest_state_of_Bi_here_eV": {"r²SCAN": 0.33, "PBEsol": 0.38, "RPBE": 0.26}}, {"defect": "Bi in place of Cu, with one Cu vacancy", "searched": {"PET-MAD": {"starts": 256, "forms": 215, "paths": 299}, "r²SCAN": {"forms": 15, "paths": 9, "further_tops_looked_at": 16}}, "forms": [{"form": "A", "Bi": {"height_A": 0.08, "neighbours_A": {"O": [2.13, 2.32]}, "next_atom_beyond_those_A": 2.68, "Voronoi_volume_A3": 16.1, "from_the_nearest_Cu_site_A": 1.3, "Bader_charge_e": 1.17}, "emptiest_Cu_site_before_it_was_emptied": {"height_A": -1.36, "neighbours_A": {"Cu": [2.43, 2.43, 2.44, 2.46, 2.48, 2.53, 2.53, 2.55, 2.55, 2.58]}, "next_atom_beyond_those_A": 3.12, "Voronoi_volume_A3": 12.8}, "nearest_atom_to_that_site_now_A": 1.48, "Bi_to_that_A": 1.48, "host_atoms_well_off_their_sites": 1, "over_the_lowest_form_eV": {"r²SCAN": 0.0}}, {"form": "B", "Bi": {"height_A": -0.31, "neighbours_A": {"O": [2.35, 2.38]}, "next_atom_beyond_those_A": 2.67, "Voronoi_volume_A3": 16.2, "from_the_nearest_Cu_site_A": 1.06, "Bader_charge_e": 0.95}, "emptiest_Cu_site_before_it_was_emptied": {"height_A": 0.73, "neighbours_A": {"O": [1.81, 1.82]}, "next_atom_beyond_those_A": 2.44, "Voronoi_volume_A3": 13.3}, "nearest_atom_to_that_site_now_A": 1.56, "Bi_to_that_A": 1.56, "over_the_lowest_form_eV": {"r²SCAN": 0.12}}, {"form": "C", "Bi": {"height_A": -0.95, "neighbours_A": {"O": [2.52, 2.94, 3.09], "Cu": [2.58, 2.63, 2.67, 2.77, 2.77, 2.77, 2.81, 2.98]}, "next_atom_beyond_those_A": 3.2, "Voronoi_volume_A3": 17.0, "from_the_nearest_Cu_site_A": 0.37, "Bader_charge_e": 0.54}, "emptiest_Cu_site_before_it_was_emptied": {"height_A": -1.36, "neighbours_A": {"Cu": [2.43, 2.43, 2.44, 2.46, 2.48, 2.53, 2.53, 2.55, 2.55, 2.58]}, "next_atom_beyond_those_A": 3.12, "Voronoi_volume_A3": 12.8}, "nearest_atom_to_that_site_now_A": 2.34, "Bi_to_that_A": 2.34, "over_the_lowest_form_eV": {"r²SCAN": 0.53}}, {"form": "D", "Bi": {"height_A": -0.7, "neighbours_A": {"O": [2.33, 2.51], "Cu": [2.55, 2.56]}, "next_atom_beyond_those_A": 2.87, "Voronoi_volume_A3": 17.1, "from_the_nearest_Cu_site_A": 0.83, "Bader_charge_e": 0.82}, "emptiest_Cu_site_before_it_was_emptied": {"height_A": -1.12, "neighbours_A": {"O": [2.05]}, "next_atom_beyond_those_A": 2.52, "Voronoi_volume_A3": 11.9}, "nearest_atom_to_that_site_now_A": 1.87, "Bi_to_that_A": 1.87, "over_the_lowest_form_eV": {"r²SCAN": 0.65}}, {"form": "E", "Bi": {"height_A": -0.85, "neighbours_A": {"O": [2.42, 2.97, 2.99], "Cu": [2.63, 2.63, 2.66, 2.66, 2.69, 2.71, 2.89, 2.93, 2.97, 3.01], "Si": [3.26]}, "next_atom_beyond_those_A": 3.65, "Voronoi_volume_A3": 15.3, "from_the_nearest_Cu_site_A": 0.34, "Bader_charge_e": 0.58}, "emptiest_Cu_site_before_it_was_emptied": {"height_A": -1.36, "neighbours_A": {"Cu": [2.43, 2.43, 2.44, 2.46, 2.48, 2.53, 2.53, 2.55, 2.55, 2.58]}, "next_atom_beyond_those_A": 3.12, "Voronoi_volume_A3": 12.8}, "nearest_atom_to_that_site_now_A": 2.17, "Bi_to_that_A": 4.25, "over_the_lowest_form_eV": {"r²SCAN": 0.94}}, {"form": "F", "Bi": {"height_A": -0.91, "neighbours_A": {"O": [2.47, 2.96, 2.98], "Cu": [2.61, 2.66, 2.68, 2.69, 2.7, 2.74, 2.84, 2.87, 3.0, 3.1]}, "next_atom_beyond_those_A": 3.31, "Voronoi_volume_A3": 15.6, "from_the_nearest_Cu_site_A": 0.35, "Bader_charge_e": 0.55}, "emptiest_Cu_site_before_it_was_emptied": {"height_A": -3.32, "neighbours_A": {"Cu": [2.43, 2.43, 2.48, 2.49, 2.51, 2.51, 2.51, 2.53, 2.53, 2.57, 2.58, 2.63]}, "next_atom_beyond_those_A": 3.52, "Voronoi_volume_A3": 11.2}, "nearest_atom_to_that_site_now_A": 2.11, "Bi_to_that_A": 3.63, "over_the_lowest_form_eV": {"r²SCAN": 1.3}}], "lowest_form_over_the_lowest_state_of_Bi_here_eV": {"r²SCAN": 0.0, "PBEsol": 0.0, "RPBE": 0.0}, "main_hops": [{"hop": 1, "between_forms": ["one that isn't listed", "one that isn't listed"], "atoms_that_move_A": [["Cu", 2.42]], "Cu_at_the_top": {"height_A": -0.78, "neighbours_A": {"O": [2.03, 2.45], "Cu": [2.36, 2.52, 2.63, 2.74], "Bi": [2.73]}, "next_atom_beyond_those_A": 2.78, "Voronoi_volume_A3": 13.9, "Bader_charge_e": 0.4}, "top_over_the_lowest_form_eV": {"r²SCAN": 1.36}}, {"hop": 2, "between_forms": ["F", "one that isn't listed"], "atoms_that_move_A": [["Cu", 2.13]], "Cu_at_the_top": {"height_A": -2.06, "neighbours_A": {"Cu": [2.3, 2.36, 2.38, 2.43, 2.55, 2.59], "Bi": [2.77]}, "next_atom_beyond_those_A": 3.0, "Voronoi_volume_A3": 14.6, "Bader_charge_e": 0.01}, "top_over_the_lowest_form_eV": {"r²SCAN": 1.39}}, {"hop": 3, "between_forms": ["D", "E"], "atoms_that_move_A": [["Cu", 2.29], ["Bi", 1.69]], "Bi_at_the_top": {"height_A": -0.87, "neighbours_A": {"O": [2.44, 2.78], "Cu": [2.58, 2.61, 2.75, 2.77, 2.87, 2.87, 2.96, 2.97, 3.0, 3.01]}, "next_atom_beyond_those_A": 3.18, "Voronoi_volume_A3": 16.0, "Bader_charge_e": 0.65}, "top_over_its_two_ends_eV": {"r²SCAN": [0.75, 0.45]}, "top_over_the_lowest_form_eV": {"r²SCAN": 1.39}}, {"hop": 4, "between_forms": ["C", "F"], "atoms_that_move_A": [["Cu", 2.11]], "Cu_at_the_top": {"height_A": -2.09, "neighbours_A": {"Cu": [2.31, 2.36, 2.38, 2.42, 2.55, 2.59], "Bi": [2.8]}, "next_atom_beyond_those_A": 3.01, "Voronoi_volume_A3": 14.6, "Bader_charge_e": 0.02}, "top_over_its_two_ends_eV": {"r²SCAN": [0.86, 0.1]}, "top_over_the_lowest_form_eV": {"r²SCAN": 1.4}}], "lowest_route_along_[-101]": {"hops_in_a_repeat": 13, "repeat_A": {"[-101]": 2.53, "[1-21]": 4.38}, "highest_hop": 4, "migration_barrier_eV": {"r²SCAN": 1.4, "PBEsol": 1.54, "RPBE": 1.14}}, "lowest_route_along_[1-21]": {"hops_in_a_repeat": 13, "repeat_A": {"[-101]": 2.53, "[1-21]": 4.38}, "highest_hop": 4, "migration_barrier_eV": {"r²SCAN": 1.4, "PBEsol": 1.54, "RPBE": 1.14}}}, {"defect": "Bi as an interstitial, or on a site beside an interstitial Cu atom", "searched": {"PET-MAD": {"starts": 203, "forms": 91, "paths": 324}, "r²SCAN": {"forms": 9, "paths": 2, "further_tops_looked_at": 5}}, "forms": [{"form": "A", "Bi": {"height_A": -0.37, "neighbours_A": {"O": [2.58, 2.67, 3.05], "Cu": [2.66, 2.68, 2.73, 2.77, 2.8, 2.82, 3.17, 3.22]}, "next_atom_beyond_those_A": 3.32, "Voronoi_volume_A3": 16.7, "from_the_nearest_Cu_site_A": 1.0, "Bader_charge_e": 0.75}, "Cu_atom_farthest_off_a_site": {"height_A": 0.57, "neighbours_A": {"O": [1.97, 2.35, 2.49], "Cu": [2.38, 2.39, 2.55, 2.6]}, "next_atom_beyond_those_A": 2.76, "Voronoi_volume_A3": 12.4, "from_the_nearest_Cu_site_A": 2.16}, "Bi_to_that_A": 3.55, "host_atoms_well_off_their_sites": 2, "over_the_lowest_form_eV": {"r²SCAN": 0.0}}, {"form": "B", "Bi": {"height_A": -0.1, "neighbours_A": {"O": [2.37, 2.42], "Cu": [2.66, 2.71, 2.87, 2.87, 2.92]}, "next_atom_beyond_those_A": 3.01, "Voronoi_volume_A3": 16.7, "from_the_nearest_Cu_site_A": 1.29, "Bader_charge_e": 0.99}, "Cu_atom_farthest_off_a_site": {"height_A": 0.53, "neighbours_A": {"O": [2.0, 2.42, 2.73], "Cu": [2.38, 2.39, 2.54, 2.56]}, "next_atom_beyond_those_A": 2.75, "Voronoi_volume_A3": 12.8, "from_the_nearest_Cu_site_A": 2.14}, "Bi_to_that_A": 3.51, "host_atoms_well_off_their_sites": 4, "over_the_lowest_form_eV": {"r²SCAN": 0.06}}, {"form": "C", "Bi": {"height_A": 0.97, "neighbours_A": {"O": [2.12, 2.34, 2.38], "Cu": [2.54]}, "next_atom_beyond_those_A": 2.9, "Voronoi_volume_A3": 16.4, "from_the_nearest_Cu_site_A": 1.38, "Bader_charge_e": 1.45}, "Cu_atom_farthest_off_a_site": {"height_A": 0.4, "neighbours_A": {"O": [1.91, 1.93], "Cu": [2.35, 2.37, 2.38]}, "next_atom_beyond_those_A": 3.11, "Voronoi_volume_A3": 13.5, "from_the_nearest_Cu_site_A": 2.05}, "Bi_to_that_A": 3.36, "host_atoms_well_off_their_sites": 3, "over_the_lowest_form_eV": {"r²SCAN": 0.09}}, {"form": "D", "Bi": {"height_A": 0.98, "neighbours_A": {"O": [2.12, 2.31, 2.38], "Cu": [2.56]}, "next_atom_beyond_those_A": 2.9, "Voronoi_volume_A3": 16.6, "from_the_nearest_Cu_site_A": 1.51, "Bader_charge_e": 1.46}, "Cu_atom_farthest_off_a_site": {"height_A": 0.4, "neighbours_A": {"O": [1.92, 1.93], "Cu": [2.33, 2.37, 2.4]}, "next_atom_beyond_those_A": 2.92, "Voronoi_volume_A3": 13.7, "from_the_nearest_Cu_site_A": 2.01}, "Bi_to_that_A": 3.46, "host_atoms_well_off_their_sites": 5, "over_the_lowest_form_eV": {"r²SCAN": 0.11}}], "lowest_form_over_the_lowest_state_of_Bi_here_eV": {"r²SCAN": 0.41, "PBEsol": 0.43, "RPBE": 0.75}, "main_hops": [{"hop": 1, "between_forms": ["D", "C"], "atoms_that_move_A": [["Bi", 2.76], ["Cu", 2.03], ["Cu", 1.86], ["O", 0.85]], "Bi_at_the_top": {"height_A": 0.56, "neighbours_A": {"O": [2.36, 2.85, 2.87, 2.93], "Cu": [2.53, 2.56, 2.7, 2.79, 2.8, 3.04], "Si": [2.96]}, "next_atom_beyond_those_A": 3.07, "Voronoi_volume_A3": 15.5, "Bader_charge_e": 0.9}, "top_over_its_two_ends_eV": {"r²SCAN": [1.25, 1.26]}, "top_over_the_lowest_form_eV": {"r²SCAN": 1.36}}], "lowest_route_along_[-101]": {"hops_in_a_repeat": 6, "repeat_A": {"[-101]": 2.53, "[1-21]": 4.38}, "highest_hop": 1, "migration_barrier_eV": {"r²SCAN": 1.36, "PBEsol": 1.34, "RPBE": 0.88}}, "lowest_route_along_[1-21]": {"hops_in_a_repeat": 6, "repeat_A": {"[-101]": 2.53, "[1-21]": 4.38}, "highest_hop": 1, "migration_barrier_eV": {"r²SCAN": 1.36, "PBEsol": 1.34, "RPBE": 0.88}}}], "result": {"in the perfect crystal": {"carried_in_r²SCAN_by": "Bi in place of Cu, with one Cu vacancy", "activation_energy_eV": {"r²SCAN": 1.46, "PBEsol": 1.56, "RPBE": 1.27}}, "along [-101]": {"carried_in_r²SCAN_by": "Bi in place of Cu, with one Cu vacancy", "activation_energy_eV": {"r²SCAN": 1.4, "PBEsol": 1.54, "RPBE": 1.14}}, "along [1-21]": {"carried_in_r²SCAN_by": "Bi in place of Cu, with one Cu vacancy", "activation_energy_eV": {"r²SCAN": 1.4, "PBEsol": 1.54, "RPBE": 1.14}}, "segregation_energy_eV_negative_if_bound": {"r²SCAN": -1.42, "PBEsol": -1.52, "RPBE": -1.18}, "easiest_top_over_the_lowest_state_in_the_perfect_crystal_eV": {"r²SCAN": -0.03, "PBEsol": 0.02, "RPBE": -0.04}, "easiest_direction_less_the_perfect_crystal_eV": {"r²SCAN": -0.06, "PBEsol": -0.02, "RPBE": -0.13}, "agreement": "In r²SCAN and RPBE the activation energy is lower along the interface. In PBEsol the difference is within 0.05 eV of zero. They span 0.11 eV, or 85% of the largest.", "with_the_segregation_energy_counted": {"about": "That difference plus the segregation energy is the change in the activation energy of the flux of Bi, while it's dilute and in equilibrium with the perfect crystal. A strongly bound one soon fills its sites, and then gains less.", "easiest_direction_less_the_perfect_crystal_eV": {"r²SCAN": -1.49, "PBEsol": -1.54, "RPBE": -1.31}, "agreement": "The methods agree on the sign. In r²SCAN, PBEsol and RPBE that flux has a lower activation energy along the interface. They span 0.23 eV, or 15% of the largest."}, "log10_rates": {"about": "The common logarithm of (kT/h) exp(−E/kT), per second, with that activation energy as E. The prefactor is assumed, and entropies and correlation are left out, so it may be off by a few powers of ten.", "at_100_C": {"easiest direction": {"r²SCAN": -6.0, "PBEsol": -7.9, "RPBE": -2.5, "spread": 5.4}, "perfect crystal": {"r²SCAN": -6.8, "PBEsol": -8.2, "RPBE": -4.3, "spread": 3.9}}, "at_400_C": {"easiest direction": {"r²SCAN": 2.7, "PBEsol": 1.6, "RPBE": 4.6, "spread": 3.0}, "perfect crystal": {"r²SCAN": 2.2, "PBEsol": 1.5, "RPBE": 3.6, "spread": 2.1}}}}, "structures": {"of": "Bi in place of Cu, with one Cu vacancy, at the interface, relaxed in r²SCAN", "cell_A": [[7.585, 4.3792, 0.0], [-7.585, 4.3792, 0.0], [0.9284, 1.6236, 25.1475]], "interface_at_z_A": 12.57, "symbols": "Si Si Si O O O O O O Cu Cu Cu Cu Cu Cu Cu Cu Cu Cu Cu Cu O O O O O O Si Si Si O O O O O O Si Si Si O O O O O O Si Si Si O O O O O O Si Si Si O O O O O O Cu Cu Cu Cu Cu Cu Cu Cu Cu Cu Cu Cu Cu Cu Cu Cu Cu Cu Cu Cu Cu Cu Cu Cu Cu Cu Cu Cu Cu Cu Cu Cu Cu Cu Cu Cu Cu Cu Cu Cu Cu Cu Cu Cu Cu Cu Cu Cu Cu Cu Cu Cu Cu Cu Cu Cu Cu Cu Cu Cu Cu Cu Cu Cu Cu Cu Cu Cu Cu Cu Cu Cu Cu Bi", "lowest_form_A": [[4.91, 5.27, 21.64], [2.38, 0.89, 21.64], [7.44, 0.89, 21.64], [4.43, 3.96, 22.44], [1.9, 8.34, 22.44], [6.96, -0.42, 22.44], [2.57, 2.06, 22.78], [7.63, 2.06, 22.78], [5.1, 6.44, 22.78], [5.28, -0.58, 23.81], [3.96, 1.52, 24.16], [1.36, 1.56, 24.25], [7.8, -0.66, 24.17], [6.41, 1.56, 24.25], [2.75, 3.8, 23.81], [1.43, 5.9, 24.16], [7.81, 3.8, 23.81], [5.28, 3.72, 24.17], [3.88, 5.94, 24.25], [2.75, 8.1, 24.17], [6.49, 5.9, 24.16], [2.65, 4.24, 13.38], [7.51, 4.16, 13.35], [4.96, 0.31, 13.26], [4.8, 2.8, 14.32], [2.13, 6.78, 13.58], [7.14, -2.03, 13.58], [5.1, 1.26, 14.58], [2.56, 5.47, 14.44], [7.58, 5.38, 14.41], [4.04, 5.73, 15.08], [1.49, 1.23, 15.03], [6.61, 1.09, 15.12], [4.01, 0.65, 15.64], [1.54, 5.07, 15.62], [6.54, 5.09, 15.62], [5.09, 5.37, 16.27], [2.54, 0.96, 16.25], [7.67, 0.91, 16.31], [4.58, 4.08, 17.08], [2.04, 8.42, 17.06], [7.25, -0.39, 17.16], [2.63, 2.26, 17.2], [7.71, 2.22, 17.25], [5.2, 6.65, 17.24], [3.54, 3.3, 18.04], [1.03, 7.67, 18.06], [6.12, -1.09, 18.08], [2.55, 4.37, 18.73], [7.61, 4.36, 18.73], [5.13, 0.02, 18.71], [4.41, 2.51, 19.15], [1.91, 6.9, 19.17], [6.92, -1.88, 19.23], [4.92, 1.15, 19.85], [2.39, 5.52, 19.85], [7.44, 5.49, 19.88], [3.83, 5.76, 20.54], [1.29, 1.38, 20.56], [6.34, 1.4, 20.56], [3.81, 0.65, 20.91], [1.29, 5.03, 20.92], [6.35, 4.99, 20.95], [5.52, -2.97, 1.01], [4.25, -0.82, 0.98], [1.74, -0.8, 1.07], [0.49, 1.42, 1.02], [6.8, -0.8, 1.07], [2.99, 1.4, 1.0], [1.72, 3.57, 0.98], [0.46, 5.78, 1.0], [5.55, 1.42, 1.02], [4.27, 3.58, 1.07], [3.02, 5.8, 1.02], [6.78, 3.57, 0.99], [6.78, 5.05, 3.08], [5.51, -1.52, 3.09], [3.0, 7.24, 3.1], [1.73, 0.68, 3.08], [0.46, 2.87, 3.1], [4.25, 0.67, 3.06], [2.98, 2.86, 3.08], [1.72, 5.05, 3.07], [6.78, 0.68, 3.08], [5.53, 2.87, 3.1], [4.26, 5.05, 3.08], [0.45, 7.24, 3.08], [0.45, 8.71, 5.15], [6.76, -2.24, 5.15], [4.25, 6.5, 5.16], [2.98, -0.05, 5.14], [1.7, 2.14, 5.14], [5.5, -0.05, 5.13], [4.23, 2.14, 5.12], [2.97, 4.32, 5.14], [0.44, 4.34, 5.14], [6.77, 2.15, 5.15], [5.51, 4.33, 5.17], [1.71, 6.52, 5.14], [1.71, 7.97, 7.21], [0.42, 1.41, 7.21], [5.5, 5.79, 7.27], [4.23, -0.8, 7.2], [2.95, 1.41, 7.19], [6.73, -0.78, 7.2], [5.49, 1.42, 7.17], [4.22, 3.61, 7.19], [1.67, 3.61, 7.2], [0.43, 5.81, 7.22], [6.78, 3.62, 7.24], [2.96, 5.78, 7.2], [2.96, 7.21, 9.26], [1.65, 0.67, 9.24], [6.73, 5.08, 9.42], [5.5, -1.51, 9.36], [4.22, 0.66, 9.19], [0.38, 2.87, 9.25], [6.7, 0.69, 9.23], [2.92, 2.9, 9.21], [1.68, 5.1, 9.28], [0.46, 7.27, 9.33], [4.2, 5.04, 9.3], [4.22, 6.5, 11.29], [2.92, -0.03, 11.16], [0.46, 8.71, 11.43], [6.77, -2.16, 11.51], [5.45, -0.01, 11.38], [1.67, 2.12, 11.2], [0.35, 4.39, 11.21], [6.7, 2.16, 11.21], [4.18, 2.12, 11.14], [2.82, 4.31, 11.32], [1.69, 6.55, 11.51], [5.48, 2.91, 9.21], [3.56, 7.89, 13.34], [1.07, 3.32, 13.31], [5.3, 4.02, 12.65]], "top_of_the_easiest_route_A": [[4.91, 5.27, 21.64], [2.38, 0.89, 21.64], [7.44, 0.89, 21.64], [4.43, 3.96, 22.44], [1.9, 8.34, 22.44], [6.96, -0.42, 22.44], [2.57, 2.06, 22.78], [7.63, 2.06, 22.78], [5.1, 6.44, 22.78], [5.28, -0.58, 23.81], [3.96, 1.52, 24.16], [1.36, 1.56, 24.25], [7.8, -0.66, 24.17], [6.41, 1.56, 24.25], [2.75, 3.8, 23.81], [1.43, 5.9, 24.16], [7.81, 3.8, 23.81], [5.28, 3.72, 24.17], [3.88, 5.94, 24.25], [2.75, 8.1, 24.17], [6.49, 5.9, 24.16], [2.69, 4.24, 13.53], [7.53, 4.36, 13.35], [5.07, -0.2, 13.36], [4.56, 2.33, 13.53], [1.95, 6.77, 13.66], [7.17, -1.87, 14.02], [5.01, 1.04, 14.41], [2.48, 5.5, 14.52], [7.53, 5.42, 14.58], [3.92, 5.84, 15.21], [1.43, 1.14, 15.21], [6.46, 1.32, 15.09], [3.97, 0.68, 15.61], [1.39, 5.07, 15.65], [6.41, 4.95, 15.65], [4.98, 5.33, 16.32], [2.54, 0.86, 16.34], [7.51, 0.97, 16.28], [4.43, 3.98, 17.0], [2.12, 8.27, 17.1], [7.03, -0.37, 17.03], [2.6, 2.11, 17.35], [7.62, 2.22, 17.29], [5.16, 6.52, 17.38], [3.5, 3.24, 18.08], [1.0, 7.62, 18.09], [6.06, -1.11, 18.1], [2.52, 4.33, 18.76], [7.64, 4.4, 18.7], [5.07, -0.01, 18.74], [4.44, 2.53, 19.18], [1.82, 6.85, 19.23], [6.99, -1.82, 19.21], [4.92, 1.14, 19.86], [2.37, 5.48, 19.89], [7.45, 5.53, 19.85], [3.82, 5.75, 20.55], [1.3, 1.39, 20.55], [6.37, 1.39, 20.54], [3.82, 0.66, 20.93], [1.3, 4.98, 20.98], [6.34, 5.03, 20.91], [5.53, -2.97, 1.0], [4.26, -0.81, 0.98], [1.75, -0.79, 1.07], [0.5, 1.43, 1.01], [6.81, -0.8, 1.06], [3.0, 1.42, 1.0], [1.73, 3.58, 0.99], [0.48, 5.79, 1.0], [5.56, 1.43, 1.01], [4.28, 3.58, 1.07], [3.03, 5.81, 1.02], [6.79, 3.57, 0.98], [6.79, 5.06, 3.05], [5.51, -1.5, 3.07], [3.01, 7.26, 3.1], [1.74, 0.7, 3.06], [0.48, 2.88, 3.09], [4.26, 0.69, 3.05], [2.99, 2.88, 3.08], [1.74, 5.07, 3.08], [6.8, 0.69, 3.07], [5.54, 2.88, 3.1], [4.26, 5.07, 3.08], [0.47, 7.26, 3.07], [0.46, 8.74, 5.1], [6.77, -2.22, 5.11], [4.25, 6.54, 5.15], [2.98, -0.0, 5.12], [1.73, 2.17, 5.14], [5.52, -0.04, 5.1], [4.25, 2.16, 5.13], [2.99, 4.36, 5.16], [0.47, 4.35, 5.16], [6.8, 2.14, 5.14], [5.52, 4.35, 5.14], [1.72, 6.54, 5.15], [1.69, 8.03, 7.16], [0.45, 1.46, 7.14], [5.5, 5.8, 7.2], [4.22, -0.73, 7.15], [2.98, 1.48, 7.22], [6.76, -0.77, 7.16], [5.52, 1.41, 7.14], [4.25, 3.65, 7.22], [1.75, 3.65, 7.26], [0.49, 5.8, 7.27], [6.8, 3.61, 7.15], [3.0, 5.82, 7.24], [2.9, 7.37, 9.14], [1.66, 0.77, 9.21], [6.78, 5.05, 9.17], [5.39, -1.5, 9.19], [4.21, 0.76, 9.27], [0.42, 2.93, 9.2], [6.73, 0.66, 9.24], [5.54, 2.8, 9.12], [3.04, 3.0, 9.38], [1.83, 5.15, 9.43], [0.47, 7.26, 9.32], [4.82, 4.52, 10.48], [3.85, 6.58, 11.11], [2.82, 0.06, 11.18], [0.36, 8.71, 11.36], [5.31, 0.1, 11.36], [1.61, 2.2, 11.24], [0.29, 4.42, 11.27], [6.62, 2.21, 11.17], [4.14, 2.28, 11.5], [2.72, 4.36, 11.59], [1.51, 6.58, 11.61], [6.01, 3.37, 13.23], [3.44, 7.74, 13.3], [1.11, 3.34, 13.49], [6.45, -2.27, 11.64]]}, "notes_on_the_results": {"doubts": ["For Bi as an interstitial, or on a site beside an interstitial Cu atom, at the interface: its highest hop along [-101] moves 4 atoms at once, by 7.5 Å in all, in a cell only 8.8 Å wide, so its barrier may depend on that width.", "For Bi as an interstitial, or on a site beside an interstitial Cu atom, at the interface: its highest hop along [1-21] moves 4 atoms at once, by 7.5 Å in all, in a cell only 8.8 Å wide, so its barrier may depend on that width."]}, "run_times": ["search for forms and paths on the learned potential PET-MAD, 22 runs (107 to 139 atoms): 3 to 3,515 s each on 8 vCPUs (AMD EPYC, Intel Xeon).", "search for forms and paths on the learned potential PET-MAD, 2 runs (137 to 139 atoms): 3,594 to 3,771 s each on 16 vCPUs (AMD EPYC).", "force constants on the learned potential PET-MAD, from which DFT's optimiser starts, 15 runs (137 to 139 atoms): 38 to 199 s each on 8 vCPUs (AMD EPYC, Intel Xeon).", "r²SCAN relaxations of forms, paths and saddles in the DFT code, 21 runs (137 to 139 atoms): 10 to 172 s each on one H100.", "r²SCAN single point, with a search for lower electronic states, in the DFT code, 22 runs (107 to 139 atoms): 38 to 56 s each on one H100.", "PBEsol stresses of the perfect crystal, for its lattice, in the DFT code (1 atoms): 4 s on 16 vCPUs (AMD EPYC).", "PBEsol single point, with a search for lower electronic states, in the DFT code, 10 runs (107 to 139 atoms): 23 to 31 s each on one H100.", "RPBE stresses of the perfect crystal, for its lattice, in the DFT code (1 atoms): 5 s on 16 vCPUs (AMD EPYC).", "RPBE single point, with a search for lower electronic states, in the DFT code, 10 runs (107 to 139 atoms): 25 to 62 s each on one H100.", "r²SCAN single point, with a search for lower electronic states, in the DFT code (138 atoms): 46 s on one H200.", "PBEsol single point, with a search for lower electronic states, in the DFT code (138 atoms): 27 s on one H200.", "RPBE single point, with a search for lower electronic states, in the DFT code (138 atoms): 26 s on one H200.", "r²SCAN relaxations of forms, paths and saddles in the DFT code, 5 runs (107 to 108 atoms): 255 to 682 s each on 8 vCPUs (AMD EPYC 9755).", "r²SCAN single point, with a search for lower electronic states, in the DFT code (108 atoms): 441 s on 16 vCPUs (AMD EPYC).", "PBEsol single point, with a search for lower electronic states, in the DFT code (108 atoms): 281 s on 16 vCPUs (AMD EPYC).", "RPBE single point, with a search for lower electronic states, in the DFT code (108 atoms): 298 s on 16 vCPUs (AMD EPYC)."]}